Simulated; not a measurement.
{"material": "Pmc2₁ ScAlN₂(100) on P-6m2 WC(11-20)", "what": "A dielectric film's permittivity, and the inverse capacitance of its ideal interface, calculated in r²SCAN+rVV10", "check_against_measurements": "The interface capacitance from this method failed its check against measurements, so it is only an ideal, abrupt interface's and shouldn't be taken for a real device's. On six measured capacitors it did worse than guessing, being about 60 m²/F too low for two of amorphous Al₂O₃, for which sapphire stood in, and from 7 too low to 9 too high for the others. The permittivities were far better than guessing, but also missed the bars that were set beforehand: the static one through a few crystals with soft modes, and the electronic one narrowly.", "cell": {"method": "Both lattices are from r²SCAN+rVV10 in VASP, and the electrode is strained to fit the film. This is the pair's smallest fit, whose faces needn't be those that would grow. The learned potential PET-MAD, with D3's dispersion, relaxed 32 placings and chose the endings and how the two lie. r²SCAN+rVV10 in our DFT code then relaxed the stack to 0.01 eV/Å, within any symmetry that it nearly had, and with the electrode's last 3 Å held where that potential left it. The DFT runs have no spin. It wasn't searched for unstable modes, and nothing tests whether the two would react.", "film": {"bulk_lattice_lengths_A": [3.322, 5.916, 4.934], "atoms": 56, "thickness_between_outer_atoms_A": 21.8, "plane_at_the_interface_before_relaxing": "2 Al and 2 N"}, "electrode": {"bulk_lattice_lengths_A": [2.905, 2.905, 2.833], "atoms": 28, "thickness_between_outer_atoms_A": 8.5, "plane_at_the_interface_before_relaxing": "2 W and 2 C", "strain_in_the_plane": "+4.4% and −1.9%"}, "shortest_distance_across": "1.50 Å, from the electrode's C to the film's N"}, "warnings": ["The film is one ordered cell that stands in for an alloy, and its face is named on that cell's axes."], "with_frozen_ions": {"method": "r²SCAN+rVV10, with electrons and then holes drawn in by a charged sheet over the film. The ions are frozen.", "program": "our DFT code", "no_value": "The gate changed the filling of the film's own levels by more than our limit, which is 2% of the added carriers, with both electrons and holes. That says nothing of a real stack's leakage, since this functional's gaps are too narrow and the levels may belong to the film's cut faces."}, "bulk_crystal": {"method": "The dielectric response of the film's bulk crystal in r²SCAN+rVV10, along the film's normal, at 0 K and in a fixed cell", "program": "our DFT code", "known_error": "Against measurements, the electronic value was 5% too high on average (41 crystals). The static one was a median of 5% off (43), but up to 60% too high where a mode is soft, and over three times too high in rutile.", "pressure_at_this_lattice_GPa": -0.7, "static_permittivity": 10.5, "electronic_permittivity": 5.41}, "structure": {"about": "As relaxed above. The first 56 atoms are the film's.", "cell_in_the_plane_A": [[4.934, 0.0], [0.0, 5.916]], "symbols": "Sc Sc N N Al Al N N Sc Sc N N Al Al N N Sc Sc N N Al Al N N Sc Sc N N Al Al N N Sc Sc N N Al Al N N Sc Sc N N Al Al N N Sc Sc N N Al Al N N W C W C W C W C W C W C W C W C W C W C W C W C W C W C", "positions_A": "4.90 4.81 37.85; 2.44 0.92 37.85; 2.05 4.86 37.70; 4.52 0.87 37.70; 2.52 3.83 36.18; 0.05 1.90 36.18; 4.41 3.70 36.22; 1.94 2.04 36.22; 4.91 4.79 34.55; 2.44 0.94 34.54; 2.14 4.74 34.49; 4.60 1.00 34.49; 2.55 3.81 32.86; 0.08 1.93 32.86; 4.44 3.71 32.87; 1.97 2.03 32.87; 4.93 4.79 31.21; 2.46 0.94 31.21; 2.15 4.74 31.20; 4.62 0.99 31.20; 2.56 3.81 29.55; 0.09 1.93 29.55; 4.44 3.70 29.55; 1.97 2.04 29.54; 4.93 4.79 27.89; 2.47 0.95 27.89; 2.16 4.75 27.89; 4.62 0.99 27.88; 2.56 3.82 26.24; 0.09 1.93 26.23; 4.44 3.70 26.23; 1.98 2.04 26.22; 4.93 4.80 24.58; 2.47 0.95 24.57; 2.16 4.75 24.58; 4.62 1.00 24.56; 2.56 3.82 22.94; 0.09 1.94 22.91; 4.44 3.72 22.90; 1.98 2.05 22.90; 4.93 4.82 21.24; 2.46 0.96 21.25; 2.15 4.76 21.30; 4.62 1.02 21.24; 2.55 3.83 19.68; 0.08 1.97 19.59; 4.43 3.75 19.53; 1.97 2.06 19.58; 4.85 4.86 17.84; 2.44 0.98 17.90; 2.08 4.81 18.13; 4.61 1.04 17.93; 2.36 3.96 16.55; 0.11 1.86 16.23; 4.33 3.73 16.01; 1.94 2.12 16.28; 2.94 2.57 6.00; 4.36 4.05 6.02; 0.37 2.58 7.28; 2.01 4.05 7.31; 2.84 2.58 8.77; 4.49 4.05 8.77; 0.37 2.58 10.21; 2.03 4.06 10.20; 2.84 2.58 11.63; 4.49 4.06 11.66; 0.36 2.57 13.10; 2.02 4.07 13.08; 2.82 2.64 14.45; 4.43 4.02 14.54; 2.94 5.53 6.00; 4.36 1.09 6.02; 0.37 5.54 7.28; 2.01 1.10 7.31; 2.84 5.53 8.77; 4.49 1.10 8.77; 0.37 5.54 10.21; 2.02 1.09 10.21; 2.84 5.53 11.64; 4.48 1.09 11.66; 0.38 5.54 13.15; 1.99 1.10 13.13; 2.86 5.56 14.46; 4.38 1.10 14.54"}, "run_times": ["structure search with the learned potential PET-MAD and D3 (84 atoms): 138 s on 16 vCPUs (Intel Xeon).", "r²SCAN+rVV10 relaxation of the stack in our DFT code (84 atoms): 246 s on 16 vCPUs (AMD EPYC).", "r²SCAN+rVV10 gating of the stack with frozen ions in our DFT code, 2 runs (84 atoms): 350 to 377 s each on 16 vCPUs (AMD EPYC).", "r²SCAN+rVV10 dielectric response of the bulk crystal in our DFT code (8 atoms): 21 s on 16 vCPUs (AMD EPYC)."]}